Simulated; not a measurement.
{"formula": "(H5O2)2(SeO4)", "space_group": "P-42_1c", "property": "band gap", "method": {"name": "HSE06, without phonons or spin–orbit coupling, but for the values that name the coupling", "program": "dft", "known_error": "In our tests on crystals of molecules or rare-gas atoms, HSE06's gap was 2 to 4.6 eV narrower than our G₀W₀'s and 3.8 narrower than one measured band gap, though 0.3 above one edge of absorption."}, "values": {"band_gap_eV": 6.5, "gap_type": "direct", "valence_top_at": "Γ", "conduction_bottom_at": "Γ", "least_direct_gap_eV": 6.5, "band_gap_with_spin_orbit_eV": 6.5}, "structure": {"cell": {"a": 7.602, "c": 6.163}, "sites": [["H", "4d", 0, 0.5, 0.0723], ["H", "8e", 0.004, 0.2732, 0.6697], ["H", "8e", 0.1485, 0.683, 0.1012], ["Se", "2a", 0, 0, 0], ["O", "8e", 0.0556, 0.6481, 0.5642], ["O", "8e", 0.103, 0.1475, 0.8512]], "relaxed_in": "r²SCAN+rVV10", "starting_structure": "a calculated one from the Open Quantum Materials Database"}, "ground_state": {"method": "r²SCAN+rVV10", "program": "dft", "energy_above_hull_meV_per_atom": 1, "band_gap_eV": 5.09, "magnetic_order": "none"}, "notes_on_the_results": {"notes": ["The valence bands are as high at R, to within 0.01 eV.", "Spin–orbit coupling doesn't change the gap in r²SCAN on this structure, and so is taken not to change HSE06's."]}, "run_times": {"this_property": ["HSE06 single point with band energies (38 atoms, 3×3×3 k-mesh, bands at 7 k-points): 29 s on 16 vCPUs (AMD EPYC).", "r²SCAN single point (38 atoms, 36 k-points): 17 s on 4 vCPUs (AMD EPYC).", "r²SCAN single point (38 atoms, 108 k-points): 8 s on 16 vCPUs (AMD EPYC).", "r²SCAN single point with band energies, 2 runs (38 atoms, 36 k-points): 10 s (bands at 22 k-points) and 14 s (bands at 36 k-points) on 16 vCPUs (AMD EPYC).", "r²SCAN+SOC single point with band energies (38 atoms, 36 k-points, with a search for the band edges over many further k-points): 49 s on 16 vCPUs (AMD EPYC).", "Together these used 30 vCPU-minutes.", "Of these, the runs added for a study of the band edges with spin–orbit coupling (methods run: r²SCAN, r²SCAN+SOC) used 23 vCPU-minutes.", "A calculation may also rest on runs that weren't added for it."]}}